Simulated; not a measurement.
{"series": "F on the dangling bonds in a stack of SiO₂ on the polar faces of 4H-SiC", "what_changes": "the site", "about": "These values are gathered from the members' own records, and the series may have further members that aren't given here. A pair of members is compared in the methods that have both. The methods disagree on it if two put it in opposite orders, each by more than any stated margin, and it's otherwise too close to tell if one is within that margin. Signs are counted likewise. A percentage is null where the mean size is within the margin. Agreement between methods doesn't show that they're right.", "quantities": [{"quantity": "the binding energy against the free atoms or radicals, in eV, with the Fermi level at mid-gap in 4H-SiC", "methods_and_checks": ["Plane-wave PAW DFT, with waves that fade out about a cutoff of 510 eV and end at 561, the one k-point (¼, ¼, ¼) and 0.01 eV of Gaussian smearing. The meta-GGA r²SCAN and the screened hybrid HSE06 each relaxed all the atoms, at a fixed lattice. The learned potential PET-MAD proposed the forms. Each defect is in its lowest held charge, and a group such as OH is whole unless a note says otherwise. A layer's band edges are calculated apart, in the same functional on a k-mesh, and lined up by the potential at its inner atoms. They are the bulk material's, and lack a thin layer's confinement, though a monolayer's are those of the lone sheet. A crystal's have r²SCAN's shift from spin–orbit coupling, which nothing else has, and a glass's lie in the tails of its bands. Against 10 measured activation energies of H₂'s reaction with dangling bonds and of the H's loss, with zero-point terms, HSE06 was 0.35 eV off on average (16% of their size). That missed our marks, but beat predicting no change between like cases. The others' mean misses were: HISS 0.36 eV (17%), r²SCAN 0.39 eV (18%). At the Si and Ge of a channel, its barriers counted from H₂ in the gas were on average 0.33 eV too low (21%), and its energies to free an H atom 0.48 eV too high (18%). Some of the measured barriers count from H₂ dissolved in the oxide, which could move that first error by 0.1 eV (6%) either way. Those are all in Si, SiGe, SiC or SiO₂, and no other material's, passivant's or step's energy was checked. r²SCAN's anharmonic X–H stretches were on average 2.6% from 12 measured ones, some of them on free surfaces. That failed our check, as it did no better between like cases than predicting no change. Against 10 measured levels of dangling bonds at Si and SiC under SiO₂, HSE06 was 0.58 eV off on average (28% of the gap). That failed our check, as it did no better between like cases than predicting no change. On Si its +1/0 levels were on average 0.31 eV too low (28%), and its 0/−1 levels 0.13 eV too high (12%). On SiC those of a C adatom over a second-layer C, which may not be the measured centre, were 2.01 eV too high (62%). On the hollow site, which was tried afterwards, its +1/0 level was 0.43 eV too low (13%), and its 0/−1 level 0.92 eV too high (28%). Against 46 measured levels of main-group defects in bulk crystals, placed in the middle of such stacks' channels, HSE06 gave a value for 43, and was 0.13 eV off on average (7% of the gap). That missed our marks, but beat predicting no change between like cases. Against 24 measured levels of transition metals placed likewise, HSE06 was 0.18 eV off on average (13% of the gap). That passed our check. Against 9 measured levels in insulators, which are less surely assigned, HSE06 gave a value for 7, and was 0.54 eV off on average (8% of the insulator's calculated gap), mostly too low. That missed our marks, but beat predicting no change between like cases. Against 36 measured valence offsets at insulators, HSE06 was 0.73 eV off on average (36% of their size), mostly too low. That missed our marks, but beat predicting no change between like cases. HSE06's isotropic hyperfine couplings were a median of 22% from 9 measured ones. That missed our marks, but beat predicting no change between like cases. For SiO₂ on the polar faces of 4H-SiC, the HSE06 barrier for holes from 4H-SiC into amorphous SiO₂, at its (0001) face, is 0.64 eV (23%) under the median of 4 laboratories' measurements, which span 1.1 eV. For SiO₂ on the polar faces of 4H-SiC, the HSE06 barrier for electrons from the valence edge of 4H-SiC into amorphous SiO₂, at its (0001) face, is 0.72 eV (12%) under one laboratory's measurement."], "members": [{"member": "a dangling bond on C, backed by three Si (a C adatom over a second-layer C), at H182, 0.4 Å into the amorphous SiO₂ from interface 1, the Si face, (0001), of 4H-SiC under SiO₂", "note": "At mid-gap HSE06 has the charge +1 when bare, and 0 with the passivant. The stack was built round an H atom at this site, so a larger passivant may have less room than one that was there as the insulator grew.", "HSE06": 3.84, "HISS": 3.75, "r²SCAN": 4.07}, {"member": "a dangling bond on C, backed by three Si, at H184, 0.9 Å into the 4H-SiC from interface 2, the C face, (000-1), of 4H-SiC under SiO₂", "note": "The stack was built round an H atom at this site, so a larger passivant may have less room than one that was there as the insulator grew.", "HSE06": 3.58, "HISS": 3.56, "r²SCAN": 3.66}, {"member": "a dangling bond on C, backed by three Si, at H185, 1.0 Å into the 4H-SiC from interface 2, the C face, (000-1), of 4H-SiC under SiO₂", "note": "The stack was built round an H atom at this site, so a larger passivant may have less room than one that was there as the insulator grew.", "HSE06": 3.76, "HISS": 3.75, "r²SCAN": 3.85}, {"member": "a dangling bond on C, backed by three Si, at H186, 0.9 Å into the 4H-SiC from interface 2, the C face, (000-1), of 4H-SiC under SiO₂", "note": "The stack was built round an H atom at this site, so a larger passivant may have less room than one that was there as the insulator grew.", "HSE06": 3.33, "HISS": 3.35, "r²SCAN": 3.41}, {"member": "a dangling bond on C, backed by three Si, at H187, 0.9 Å into the 4H-SiC from interface 2, the C face, (000-1), of 4H-SiC under SiO₂", "note": "The stack was built round an H atom at this site, so a larger passivant may have less room than one that was there as the insulator grew.", "HSE06": 3.81, "HISS": 3.79, "r²SCAN": 3.9}, {"member": "a dangling bond on O, backed by one Si, at H191, 3.3 Å into the amorphous SiO₂ from interface 1, the Si face, (0001), of 4H-SiC under SiO₂", "note": "At mid-gap HSE06 has the charge −1 when bare, and 0 with the passivant. The stack was built round an H atom at this site, so a larger passivant may have less room than one that was there as the insulator grew. In HSE06's charge +1 the passivant has left the defect's own atoms, and bonds to Si175. In HSE06's charge 0 the passivant has left the defect's own atoms, and bonds to Si175. In HSE06's charge −1 the passivant has left the defect's own atoms, and bonds to Si175. In HSE06's charge −2 the passivant has left the defect's own atoms, and bonds to Si175. With the passivant: In HSE06's charge +1, 0, −1 and −2 every held start rebonded, so that the defect left the site at which it was made, or spread into the glass. With the passivant: In r²SCAN charge 0 is the lowest in part of the gap, by its relaxation alone, once the defect has moved to a site nearby, which isn't counted here. ", "HSE06": 4.54, "HISS": 4.88, "r²SCAN": 4.81}, {"member": "a dangling bond on Si, backed by three C, at H183, 0.8 Å into the 4H-SiC from interface 1, the Si face, (0001), of 4H-SiC under SiO₂", "note": "At mid-gap HSE06 has the charge +1 when bare, and 0 with the passivant. The stack was built round an H atom at this site, so a larger passivant may have less room than one that was there as the insulator grew.", "HSE06": 5.71, "HISS": 5.86, "r²SCAN": 6.07}, {"member": "a dangling bond on Si, backed by three O, at H189, 4.6 Å into the amorphous SiO₂ from interface 1, the Si face, (0001), of 4H-SiC under SiO₂", "note": "At mid-gap HSE06 has the charge +1 when bare, and 0 with the passivant. The stack was built round an H atom at this site, so a larger passivant may have less room than one that was there as the insulator grew.", "HSE06": 6.4, "HISS": 6.47, "r²SCAN": 6.85}], "agreement": {"margin": 0.05, "all methods": {"on_each_member's_sign": {"agree": 8, "disagree": 0}, "on_each_pair's_order": {"agree": 25, "disagree": 0, "too_close_to_tell": 3}}, "HISS against HSE06": {"on_each_member's_sign": {"agree": 8, "disagree": 0}, "on_each_pair's_order": {"agree": 25, "disagree": 0, "too_close_to_tell": 3}, "mean_difference": 0.055, "mean_absolute_difference_as_percent_of_the_mean_size": 2.1, "mean_absolute_difference_in_changes_between_members_as_percent_of_their_mean_size": 12.1}, "r²SCAN against HSE06": {"on_each_member's_sign": {"agree": 8, "disagree": 0}, "on_each_pair's_order": {"agree": 26, "disagree": 0, "too_close_to_tell": 2}, "mean_difference": 0.206, "mean_absolute_difference_as_percent_of_the_mean_size": 4.7, "mean_absolute_difference_in_changes_between_members_as_percent_of_their_mean_size": 13.5}}}, {"quantity": "the energy that passivation takes up, in eV, with atoms exchanged with their elements and the Fermi level at mid-gap in 4H-SiC", "methods_and_checks": ["Plane-wave PAW DFT, with waves that fade out about a cutoff of 510 eV and end at 561, the one k-point (¼, ¼, ¼) and 0.01 eV of Gaussian smearing. The meta-GGA r²SCAN and the screened hybrid HSE06 each relaxed all the atoms, at a fixed lattice. The learned potential PET-MAD proposed the forms. Each defect is in its lowest held charge, and a group such as OH is whole unless a note says otherwise. A layer's band edges are calculated apart, in the same functional on a k-mesh, and lined up by the potential at its inner atoms. They are the bulk material's, and lack a thin layer's confinement, though a monolayer's are those of the lone sheet. A crystal's have r²SCAN's shift from spin–orbit coupling, which nothing else has, and a glass's lie in the tails of its bands. Against 10 measured activation energies of H₂'s reaction with dangling bonds and of the H's loss, with zero-point terms, HSE06 was 0.35 eV off on average (16% of their size). That missed our marks, but beat predicting no change between like cases. The others' mean misses were: HISS 0.36 eV (17%), r²SCAN 0.39 eV (18%). At the Si and Ge of a channel, its barriers counted from H₂ in the gas were on average 0.33 eV too low (21%), and its energies to free an H atom 0.48 eV too high (18%). Some of the measured barriers count from H₂ dissolved in the oxide, which could move that first error by 0.1 eV (6%) either way. Those are all in Si, SiGe, SiC or SiO₂, and no other material's, passivant's or step's energy was checked. r²SCAN's anharmonic X–H stretches were on average 2.6% from 12 measured ones, some of them on free surfaces. That failed our check, as it did no better between like cases than predicting no change. Against 10 measured levels of dangling bonds at Si and SiC under SiO₂, HSE06 was 0.58 eV off on average (28% of the gap). That failed our check, as it did no better between like cases than predicting no change. On Si its +1/0 levels were on average 0.31 eV too low (28%), and its 0/−1 levels 0.13 eV too high (12%). On SiC those of a C adatom over a second-layer C, which may not be the measured centre, were 2.01 eV too high (62%). On the hollow site, which was tried afterwards, its +1/0 level was 0.43 eV too low (13%), and its 0/−1 level 0.92 eV too high (28%). Against 46 measured levels of main-group defects in bulk crystals, placed in the middle of such stacks' channels, HSE06 gave a value for 43, and was 0.13 eV off on average (7% of the gap). That missed our marks, but beat predicting no change between like cases. Against 24 measured levels of transition metals placed likewise, HSE06 was 0.18 eV off on average (13% of the gap). That passed our check. Against 9 measured levels in insulators, which are less surely assigned, HSE06 gave a value for 7, and was 0.54 eV off on average (8% of the insulator's calculated gap), mostly too low. That missed our marks, but beat predicting no change between like cases. Against 36 measured valence offsets at insulators, HSE06 was 0.73 eV off on average (36% of their size), mostly too low. That missed our marks, but beat predicting no change between like cases. HSE06's isotropic hyperfine couplings were a median of 22% from 9 measured ones. That missed our marks, but beat predicting no change between like cases. For SiO₂ on the polar faces of 4H-SiC, the HSE06 barrier for holes from 4H-SiC into amorphous SiO₂, at its (0001) face, is 0.64 eV (23%) under the median of 4 laboratories' measurements, which span 1.1 eV. For SiO₂ on the polar faces of 4H-SiC, the HSE06 barrier for electrons from the valence edge of 4H-SiC into amorphous SiO₂, at its (0001) face, is 0.72 eV (12%) under one laboratory's measurement."], "members": [{"member": "a dangling bond on C, backed by three Si (a C adatom over a second-layer C), at H182, 0.4 Å into the amorphous SiO₂ from interface 1, the Si face, (0001), of 4H-SiC under SiO₂", "note": "At mid-gap HSE06 has the charge +1 when bare, and 0 with the passivant. The stack was built round an H atom at this site, so a larger passivant may have less room than one that was there as the insulator grew.", "HSE06": -3.07, "HISS": -3.1, "r²SCAN": -3.21}, {"member": "a dangling bond on C, backed by three Si, at H184, 0.9 Å into the 4H-SiC from interface 2, the C face, (000-1), of 4H-SiC under SiO₂", "note": "The stack was built round an H atom at this site, so a larger passivant may have less room than one that was there as the insulator grew.", "HSE06": -2.8, "HISS": -2.91, "r²SCAN": -2.8}, {"member": "a dangling bond on C, backed by three Si, at H185, 1.0 Å into the 4H-SiC from interface 2, the C face, (000-1), of 4H-SiC under SiO₂", "note": "The stack was built round an H atom at this site, so a larger passivant may have less room than one that was there as the insulator grew.", "HSE06": -2.98, "HISS": -3.1, "r²SCAN": -3.0}, {"member": "a dangling bond on C, backed by three Si, at H186, 0.9 Å into the 4H-SiC from interface 2, the C face, (000-1), of 4H-SiC under SiO₂", "note": "The stack was built round an H atom at this site, so a larger passivant may have less room than one that was there as the insulator grew.", "HSE06": -2.56, "HISS": -2.7, "r²SCAN": -2.56}, {"member": "a dangling bond on C, backed by three Si, at H187, 0.9 Å into the 4H-SiC from interface 2, the C face, (000-1), of 4H-SiC under SiO₂", "note": "The stack was built round an H atom at this site, so a larger passivant may have less room than one that was there as the insulator grew.", "HSE06": -3.04, "HISS": -3.14, "r²SCAN": -3.04}, {"member": "a dangling bond on O, backed by one Si, at H191, 3.3 Å into the amorphous SiO₂ from interface 1, the Si face, (0001), of 4H-SiC under SiO₂", "note": "At mid-gap HSE06 has the charge −1 when bare, and 0 with the passivant. The stack was built round an H atom at this site, so a larger passivant may have less room than one that was there as the insulator grew. In HSE06's charge +1 the passivant has left the defect's own atoms, and bonds to Si175. In HSE06's charge 0 the passivant has left the defect's own atoms, and bonds to Si175. In HSE06's charge −1 the passivant has left the defect's own atoms, and bonds to Si175. In HSE06's charge −2 the passivant has left the defect's own atoms, and bonds to Si175. With the passivant: In HSE06's charge +1, 0, −1 and −2 every held start rebonded, so that the defect left the site at which it was made, or spread into the glass. With the passivant: In r²SCAN charge 0 is the lowest in part of the gap, by its relaxation alone, once the defect has moved to a site nearby, which isn't counted here. ", "HSE06": -3.76, "HISS": -4.23, "r²SCAN": -3.95}, {"member": "a dangling bond on Si, backed by three C, at H183, 0.8 Å into the 4H-SiC from interface 1, the Si face, (0001), of 4H-SiC under SiO₂", "note": "At mid-gap HSE06 has the charge +1 when bare, and 0 with the passivant. The stack was built round an H atom at this site, so a larger passivant may have less room than one that was there as the insulator grew.", "HSE06": -4.93, "HISS": -5.22, "r²SCAN": -5.21}, {"member": "a dangling bond on Si, backed by three O, at H189, 4.6 Å into the amorphous SiO₂ from interface 1, the Si face, (0001), of 4H-SiC under SiO₂", "note": "At mid-gap HSE06 has the charge +1 when bare, and 0 with the passivant. The stack was built round an H atom at this site, so a larger passivant may have less room than one that was there as the insulator grew.", "HSE06": -5.62, "HISS": -5.82, "r²SCAN": -5.99}], "agreement": {"margin": 0.05, "all methods": {"on_each_member's_sign": {"agree": 8, "disagree": 0}, "on_each_pair's_order": {"agree": 25, "disagree": 0, "too_close_to_tell": 3}}, "HISS against HSE06": {"on_each_member's_sign": {"agree": 8, "disagree": 0}, "on_each_pair's_order": {"agree": 25, "disagree": 0, "too_close_to_tell": 3}, "mean_difference": -0.183, "mean_absolute_difference_as_percent_of_the_mean_size": 5.1, "mean_absolute_difference_in_changes_between_members_as_percent_of_their_mean_size": 12.5}, "r²SCAN against HSE06": {"on_each_member's_sign": {"agree": 8, "disagree": 0}, "on_each_pair's_order": {"agree": 26, "disagree": 0, "too_close_to_tell": 2}, "mean_difference": -0.125, "mean_absolute_difference_as_percent_of_the_mean_size": 3.5, "mean_absolute_difference_in_changes_between_members_as_percent_of_their_mean_size": 13.6}}}]}